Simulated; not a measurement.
{"formula": "YAuOTe", "space_group": "P4/nmm", "property": "orbital make-up of the electronic states", "method": {"name": "r²SCAN, with Löwdin's projections of the states", "program": "our DFT code", "known_error": "In our tests on 61 crystals, our DFT code and VASP agreed within 0.05 eV on a centre and 1 point on a share nine times in ten, but another choice of orbitals often changes a share by 10 to 60% of itself, and typically moves a centre by 0.1 eV, or by 0.3 for an early metal's d and 0.7 for a metal's p."}, "notes": ["Our DFT code projects the states on free atoms' orbitals, made orthogonal by Löwdin's method, and our own script averages over energy, so counts and shares are approximate.", "A shell's centre is the mean energy of the middle 80% of its filled states, over all its element's atoms, and its marks are the means around their 10% and 90% points. Its count includes its share of the bonds, so a formally empty shell has one too.", "What a shell has below the lowest energy that is counted, as in the 2s bands of N, O and F, is left out, so its count can be short.", "Energies are from the valence-band top, and states are counted down to −12 eV, or −17 for Te 5s. A shell may have gaps between its marks, so its centre is a mean and needn't be a level. Weight in a distant band can pull a mark far out, and the centre too.", "The shares of the highest filled and the lowest empty state are means over any states that are degenerate with them. Those within 0.3 eV can differ, since a flatter band nearby can outweigh that state.", "The d shell of Y is wide enough to take in part of the neighbours' states, so its weight in the filled states can be too high.", "These states are calculated without spin–orbit coupling, which would split Au 5d and Te 5p.", "The remaining notes are on the crystal's structure and ground state.", "With spin–orbit coupling a gap in r²SCAN is usually too narrow, so it needn't be nearer the real one than the gap without."], "caution": "Some of these results are doubtful; see the notes after them.", "structure": {"origin_choice": 2, "cell": {"a": 4.007, "c": 10.123}, "sites": [["Y", "2c", 0.25, 0.25, 0.3946], ["Au", "2a", 0.75, 0.25, 0], ["O", "2b", 0.75, 0.25, 0.5], ["Te", "2c", 0.25, 0.25, 0.7872]], "relaxed_in": "r²SCAN", "starting_structure": "a calculated one from the Open Quantum Materials Database"}, "values": {"filled_shells": {"Y 4d": {"electrons_per_atom": 1.4, "centre_eV": -4.38, "lower_mark_eV": -7.4, "upper_mark_eV": -1.2}, "Au 5d": {"electrons_per_atom": 9.8, "centre_eV": -4.2, "lower_mark_eV": -5.8, "upper_mark_eV": -2.1}, "O 2p": {"electrons_per_atom": 4.9, "centre_eV": -4.35, "lower_mark_eV": -5.5, "upper_mark_eV": -3.2}, "Te 5s": {"electrons_per_atom": 1.8, "centre_eV": -11.51, "lower_mark_eV": -12.0, "upper_mark_eV": -7.8}, "Te 5p": {"electrons_per_atom": 4.6, "centre_eV": -2.84, "lower_mark_eV": -5.8, "upper_mark_eV": -0.6}}, "shares_within_0.3_eV_of_the_valence_band_top_percent": {"Te 5p": 74, "Au 5d": 11, "Y 4d": 9, "O 2p": 3, "the rest": 2}, "shares_within_0.3_eV_of_the_conduction_band_bottom_percent": {"Te 5p": 24, "Y 4d": 9, "Te 5s": 6, "Au 5d": 5, "O 2p": 3, "the rest": 54}, "shares_of_the_highest_filled_state_percent": {"Te 5p": 76, "Au 5d": 11, "Y 4d": 7, "O 2p": 6, "the rest": 1}, "shares_of_the_lowest_empty_state_percent": {"Te 5p": 22, "Te 5s": 7, "Y 4d": 7, "Au 5d": 5, "O 2p": 2, "the rest": 58}}, "ground_state": {"method": "r²SCAN", "program": "our DFT code", "energy_above_hull_meV_per_atom": 137, "magnetic_order": "none"}, "notes_on_the_results": {"notes": ["The rest of the states lies in shells that aren't named, such as most elements' outer s, or in no orbital, as between the atoms. At the conduction-band bottom it is so large that the named shells are a poor description. Most metals' empty p shells aren't projected on, so their neighbours' counts and shares take in part of that weight.", "The remaining notes are on the crystal's structure and ground state.", "Without spin–orbit coupling, a narrow gap in r²SCAN of a compound of Sb, Te, Hg or Tl can be too wide as well as too narrow."]}, "run_times": {"this_property": ["Our DFT code, r²SCAN single point with density of states (8 atoms, 108 k-points, 1,176-point k-mesh for the density of states): 13 s on 16 vCPUs (Intel Xeon)."]}}